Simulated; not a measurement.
{"formula": "MgCo6As4", "space_group": "P-6m2", "property": "altermagnetism and spin splitting", "method": {"name": "r²SCAN", "program": "dft", "known_error": "Its classing of a given order agreed with a second analysis for all 137 antiferromagnets in our tests, so it is as sure as the calculated order and structure."}, "notes": ["The remaining notes are on the crystal's structure and ground state.", "r²SCAN puts the magnetic metals Cr, Fe and Co too low in energy beside many of their compounds, so one that has been made can seem unstable, most of all where that element is among its competing phases.", "r²SCAN can give a metal moments that are too large, or that the real one lacks, and can choose the wrong order."], "structure": {"cell": {"a": 6.817, "c": 3.51}, "sites": [["Mg", "1a", 0, 0, 0], ["Co", "3j", 0.5359, 0.4641, 0], ["Co", "3k", 0.2016, 0.7984, 0.5], ["As", "1c", "1/3", "2/3", 0], ["As", "3k", 0.8176, 0.1824, 0.5]], "relaxed_in": "r²SCAN", "starting_structure": "a calculated one, made by putting other elements into a structure from the Materials Project or the Crystallography Open Database and relaxing it with the learned potential PET-OMat"}, "values": {"is_altermagnet": false, "largest_spin_moment_within_a_sphere_μB": 1.03}, "ground_state": {"method": "r²SCAN", "program": "dft", "energy_above_hull_meV_per_atom": 67, "magnetic_order": "antiferromagnetic"}, "notes_on_the_results": {"notes": ["In the calculated order, spins are opposed in 2/3 of the Co1–Co1 pairs at 2.67 Å and in none of the Co1–Co2 pairs at 2.74 Å. An element's sites are numbered as they come in the structure. The real crystal's pattern can be another.", "It isn't an altermagnet, since a translation takes one spin's atoms to the other's, which makes the two spins' bands the same at every k-point. None of the orders that were searched is one."]}}